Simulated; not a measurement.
{"material": "Pt(001) on SiO₂(001) (α-cristobalite structure)", "family": "metal films on oxides and halides", "design": {"metal": "Pt(001)", "substrate": "cristobalite-SiO2(001)"}, "interface": "Pt(001) on SiO₂(001) (α-cristobalite structure)", "metal_structure": "fcc", "model": "A clean film on a clean face, at 0 K. It is strained to a common cell with at least six of its atoms to a layer, and never to a smaller one or a multiple of that, even where the two lattices match, so it usually meets the face at many different sites. The work of adhesion is the work to part them, or twice the metal's surface energy if that is less. The contact angle follows from it by the Young–Dupré equation.", "method": "r²SCAN+rVV10 with PAW, in the DFT code. The learned potential PET-MAD searched for the face's reconstruction and the film's placing, and DFT relaxed the lowest that it found, with the ceramic's lower half held and the film's outer layers rigid. There is no dipole correction. The film was laid on two reconstructions. The first is from a search of the face's smallest cell, and the second is the lowest that fits this cell from further searches, of larger cells too. The work is counted from the more stable interface, which is the first, to the lower of the two bare slabs and of the two free films. The structures, the distances and the work before the sides relax are that interface's. The ceramic's surface energy is that of the lowest reconstruction that PET-MAD found in short searches of the face's smallest cell and of larger ones, by r²SCAN+rVV10, with its own PAW datasets and a smooth cutoff centred on 540 eV. It was relaxed on the slab's top, and the underside's share was taken off, so that the value is for a slab with it on both faces. A longer search might lower it. Each material's crystal, the ceramic's surface energy and the metal's were calculated once beforehand, and aren't among this design's timed runs. The crystals are from the DFT code, and a surface energy whose method isn't given above is from the DFT code.", "check_against_measurements": {"summary": "The work of adhesion was compared with published wetting, mostly read at second hand (Harding 1970, Ogino 1973, Li 1992, Gladkikh 2015, and others). Nearly all is of liquid drops, whose works were divided by 0.78, the median ratio of the liquids' measured tensions to the calculated surface energies. On 46 pairs, changes were 0.73 J/m² off, against 0.84 for predicting none, but changes of substrate alone were no better than predicting none, and Fe, Co and Ni on silica came out about 1 J/m² too low. So the least change is supported only for a change of metal. A single contact angle, fitted to all pairs, does better, at 0.60. Pairs that reacted in the laboratory were left out, though some are allowed here, such as Ti on MgO. The angle was not scored, and the height and the barrier are unchecked. Three pairs that were found later, on Y₂O₃ and BaTiO₃, were missed by 0.4 to 0.6 J/m², and leave those figures nearly as they are. Only 16 of the listed crystals were compared, so the rest are unchecked, as are films of Sb, Bi and compounds.", "properties": {"work of adhesion": {"bar": "missed, with an error in a change of 0.73 J/m² where at most 0.45 was allowed, and 73% of signs right where 80% were needed", "least_change_taken_as_resolved": "0.8 J/m²"}}, "failed": {"a work of adhesion's change between two substrates": "an error in a change of 0.68 J/m², against a bar of 0.45 and 0.60 for predicting no change"}}, "caution": "Some of these results are doubtful; see the notes after them.", "work_of_adhesion_J_per_m2": 0.51, "work_to_part_J_per_m2": 0.51, "work_to_part_before_sides_relax_J_per_m2": 3.27, "work_to_part_by_PET_MAD_J_per_m2": null, "given_back_as_sides_relax_J_per_m2": null, "contact_angle_degrees": 143, "metal_surface_energy_J_per_m2": 2.5, "ceramic_surface_energy_mean_of_both_faces_J_per_m2": 0.92, "first_layer_above_highest_ceramic_atom_angstrom": 1.48, "first_layer_to_nearest_ceramic_atom": {"Pt–O": {"least_angstrom": 2.04, "mean_angstrom": 2.55, "film_atoms": 13, "film_atoms_near_the_least": 7, "near_means_within_angstrom": 0.35}, "Pt–Si": {"least_angstrom": 2.29, "mean_angstrom": 2.82, "film_atoms": 13, "film_atoms_near_the_least": 5, "near_means_within_angstrom": 0.35}}, "in_the_top_angstrom_of_a_cell_of_the_bare_face": "2 O and 1 Si, for the reconstruction under the film", "area_angstrom2": 95.9, "film_principal_strains": [-0.0215, -0.0215], "angle_as_laid_between_film_shortest_in_plane_bond_and_face_shortest_repeat_degrees": 33.7, "k_mesh": [3, 3, 1], "electron_barrier_with_HSE06_edges_eV": 4.11, "ceramic_HSE06_gap_on_its_mesh_eV": 7.63, "barrier_range_over_the_middle_atoms_eV": 0.4, "barrier_definition": "The bulk's HSE06 conduction edge, lined up on the electrostatic potential at the slab's middle atoms, less the slab's r²SCAN+rVV10 Fermi level. The range is the span of those atoms' line-ups. That span is between single sites of a thin, relaxed slab, and isn't the mean's error. In 173 test designs the innermost atoms alone moved the mean by at most about 0.25 eV.", "crystals": ["SiO₂ is indexed in P41212, with a = 4.897 Å, c = 6.746 Å, as DFT relaxed it. It started from the Crystallography Open Database's entry 9009686, which PET-MAD relaxed first."], "structure_relaxed_by_PET_MAD": {"cell_angstrom": [[9.794, 0.0, 0.0], [0.0, 9.794, 0.0], [0.0, 0.0, 31.587]], "elements": ["O", "O", "O", "O", "Si", "Si", "Si", "Si", "O", "O", "O", "O", "O", "O", "O", "O", "Si", "Si", "Si", "Si", "O", "O", "O", "O", "O", "O", "O", "O", "Si", "Si", "Si", "Si", "O", "O", "O", "O", "O", "O", "O", "O", "Si", "Si", "Si", "Si", "O", "O", "O", "O", "O", "O", "O", "O", "Si", "Si", "Si", "Si", "O", "O", "O", "O", "O", "O", "O", "O", "Si", "Si", "Si", "Si", "O", "O", "O", "O", "O", "O", "O", "O", "Si", "Si", "Si", "Si", "O", "O", "O", "O", "O", "O", "O", "O", "Si", "Si", "Si", "Si", "O", "O", "O", "O", "Pt", "Pt", "Pt", "Pt", "Pt", "Pt", "Pt", "Pt", "Pt", "Pt", "Pt", "Pt", "Pt", "Pt", "Pt", "Pt", "Pt", "Pt", "Pt", "Pt", "Pt", "Pt", "Pt", "Pt", "Pt", "Pt", "Pt", "Pt", "Pt", "Pt", "Pt", "Pt", "Pt", "Pt", "Pt", "Pt", "Pt", "Pt", "Pt", "Pt", "Pt", "Pt", "Pt", "Pt", "Pt", "Pt", "Pt", "Pt", "Pt", "Pt", "Pt", "Pt"], "positions_angstrom": [[1.147, 1.602, 5.5], [1.147, 6.499, 5.5], [6.044, 1.602, 5.5], [6.044, 6.499, 5.5], [1.541, 2.886, 6.191], [1.541, 7.783, 6.191], [6.438, 2.886, 6.191], [6.438, 7.783, 6.191], [3.012, 3.51, 6.319], [3.012, 8.407, 6.319], [7.909, 3.51, 6.319], [7.909, 8.407, 6.319], [0.602, 3.776, 7.143], [0.602, 8.673, 7.143], [5.498, 3.776, 7.143], [5.498, 8.673, 7.143], [3.949, 3.969, 7.555], [3.949, 8.866, 7.555], [8.846, 3.969, 7.555], [8.846, 8.866, 7.555], [3.718, 0.605, 7.981], [3.718, 5.502, 7.981], [8.615, 0.605, 7.981], [8.615, 5.502, 7.981], [3.603, 3.058, 8.854], [3.603, 7.955, 8.854], [8.5, 3.058, 8.854], [8.5, 7.955, 8.854], [3.369, 1.516, 9.265], [3.369, 6.412, 9.265], [8.266, 1.516, 9.265], [8.266, 6.412, 9.265], [1.819, 1.313, 9.672], [1.819, 6.21, 9.672], [6.716, 1.313, 9.672], [6.716, 6.21, 9.672], [4.269, 1.137, 10.552], [4.269, 6.034, 10.552], [9.166, 1.137, 10.552], [9.166, 6.034, 10.552], [0.919, 0.921, 10.955], [0.919, 5.818, 10.955], [5.816, 0.921, 10.955], [5.816, 5.818, 10.955], [1.147, 4.272, 11.356], [1.147, 9.169, 11.356], [6.044, 4.272, 11.356], [6.044, 9.169, 11.356], [1.282, 1.825, 12.237], [1.194, 6.718, 12.267], [6.264, 1.827, 12.214], [6.196, 6.736, 12.236], [1.521, 3.365, 12.65], [1.444, 8.264, 12.651], [6.437, 3.373, 12.649], [6.394, 8.281, 12.672], [3.056, 3.539, 13.109], [3.014, 8.414, 12.968], [7.951, 3.734, 13.077], [7.892, 8.508, 13.227], [0.615, 3.739, 13.926], [0.566, 8.741, 13.924], [5.515, 3.594, 13.954], [5.422, 8.676, 13.899], [3.984, 3.828, 14.401], [3.862, 8.841, 14.258], [8.884, 4.019, 14.366], [8.843, 8.875, 14.488], [3.494, 0.564, 14.645], [3.844, 5.388, 14.782], [8.495, 0.566, 15.028], [8.765, 5.533, 14.902], [3.601, 2.903, 15.688], [3.496, 7.888, 15.51], [8.469, 3.098, 15.606], [8.683, 7.91, 15.772], [3.346, 1.342, 16.055], [4.016, 6.443, 15.982], [8.246, 1.638, 16.218], [8.948, 6.398, 16.259], [1.886, 1.098, 16.69], [3.164, 5.928, 17.23], [6.75, 1.644, 16.824], [7.857, 6.002, 17.403], [4.405, 0.687, 17.091], [5.552, 6.556, 16.473], [9.26, 1.436, 17.454], [10.393, 6.126, 16.927], [0.844, 0.667, 17.86], [1.767, 5.812, 18.008], [5.78, 0.931, 17.911], [6.314, 6.234, 17.874], [1.669, 4.231, 18.528], [0.559, 8.865, 17.986], [5.671, 4.848, 18.522], [6.606, 9.349, 18.364], [11.933, 7.089, 19.948], [5.805, 7.789, 19.532], [3.67, 9.362, 20.107], [9.734, 8.581, 19.908], [7.535, 10.185, 20.093], [5.214, 11.634, 19.951], [2.964, 13.074, 20.022], [11.218, 10.891, 20.045], [9.014, 12.401, 20.121], [6.774, 13.804, 20.079], [4.406, 5.666, 20.103], [10.302, 14.691, 20.138], [8.09, 6.442, 20.079], [2.577, 5.268, 22.075], [6.316, 6.044, 22.099], [4.076, 7.51, 22.036], [10.09, 6.79, 22.076], [7.846, 8.26, 22.03], [5.584, 9.73, 22.06], [3.337, 11.288, 22.048], [11.609, 9.016, 22.097], [9.311, 10.498, 22.074], [7.065, 12.046, 22.088], [4.81, 13.534, 22.086], [10.862, 12.774, 22.13], [8.58, 14.314, 22.094], [11.985, 7.152, 24.124], [5.958, 7.906, 24.124], [3.698, 9.412, 24.124], [9.725, 8.659, 24.124], [7.465, 10.166, 24.124], [5.205, 11.672, 24.124], [2.945, 13.179, 24.124], [11.232, 10.919, 24.124], [8.972, 12.426, 24.124], [6.712, 13.933, 24.124], [4.451, 5.645, 24.124], [10.478, 14.686, 24.124], [8.218, 6.399, 24.124], [2.568, 5.269, 26.087], [6.335, 6.022, 26.087], [4.075, 7.529, 26.087], [10.102, 6.775, 26.087], [7.842, 8.282, 26.087], [5.582, 9.789, 26.087], [3.321, 11.296, 26.087], [11.608, 9.036, 26.087], [9.348, 10.542, 26.087], [7.088, 12.049, 26.087], [4.828, 13.556, 26.087], [10.855, 12.802, 26.087], [8.595, 14.309, 26.087]]}, "structure_relaxed_by_DFT": {"cell_angstrom": [[9.794, 0.0, 0.0], [0.0, 9.794, 0.0], [0.0, 0.0, 31.587]], "elements": ["O", "O", "O", "O", "Si", "Si", "Si", "Si", "O", "O", "O", "O", "O", "O", "O", "O", "Si", "Si", "Si", "Si", "O", "O", "O", "O", "O", "O", "O", "O", "Si", "Si", "Si", "Si", "O", "O", "O", "O", "O", "O", "O", "O", "Si", "Si", "Si", "Si", "O", "O", "O", "O", "O", "O", "O", "O", "Si", "Si", "Si", "Si", "O", "O", "O", "O", "O", "O", "O", "O", "Si", "Si", "Si", "Si", "O", "O", "O", "O", "O", "O", "O", "O", "Si", "Si", "Si", "Si", "O", "O", "O", "O", "O", "O", "O", "O", "Si", "Si", "Si", "Si", "O", "O", "O", "O", "Pt", "Pt", "Pt", "Pt", "Pt", "Pt", "Pt", "Pt", "Pt", "Pt", "Pt", "Pt", "Pt", "Pt", "Pt", "Pt", "Pt", "Pt", "Pt", "Pt", "Pt", "Pt", "Pt", "Pt", "Pt", "Pt", "Pt", "Pt", "Pt", "Pt", "Pt", "Pt", "Pt", "Pt", "Pt", "Pt", "Pt", "Pt", "Pt", "Pt", "Pt", "Pt", "Pt", "Pt", "Pt", "Pt", "Pt", "Pt", "Pt", "Pt", "Pt", "Pt"], "positions_angstrom": [[1.147, 1.602, 5.5], [1.147, 6.499, 5.5], [6.044, 1.602, 5.5], [6.044, 6.499, 5.5], [1.541, 2.886, 6.191], [1.541, 7.783, 6.191], [6.438, 2.886, 6.191], [6.438, 7.783, 6.191], [3.012, 3.51, 6.319], [3.012, 8.407, 6.319], [7.909, 3.51, 6.319], [7.909, 8.407, 6.319], [0.602, 3.776, 7.143], [0.602, 8.673, 7.143], [5.498, 3.776, 7.143], [5.498, 8.673, 7.143], [3.949, 3.969, 7.555], [3.949, 8.866, 7.555], [8.846, 3.969, 7.555], [8.846, 8.866, 7.555], [3.718, 0.605, 7.981], [3.718, 5.502, 7.981], [8.615, 0.605, 7.981], [8.615, 5.502, 7.981], [3.603, 3.058, 8.854], [3.603, 7.955, 8.854], [8.5, 3.058, 8.854], [8.5, 7.955, 8.854], [3.369, 1.516, 9.265], [3.369, 6.412, 9.265], [8.266, 1.516, 9.265], [8.266, 6.412, 9.265], [1.819, 1.313, 9.672], [1.819, 6.21, 9.672], [6.716, 1.313, 9.672], [6.716, 6.21, 9.672], [4.269, 1.137, 10.552], [4.269, 6.034, 10.552], [9.166, 1.137, 10.552], [9.166, 6.034, 10.552], [0.919, 0.921, 10.955], [0.919, 5.818, 10.955], [5.816, 0.921, 10.955], [5.816, 5.818, 10.955], [1.147, 4.272, 11.356], [1.147, 9.169, 11.356], [6.044, 4.272, 11.356], [6.044, 9.169, 11.356], [1.284, 1.824, 12.235], [1.196, 6.717, 12.266], [6.27, 1.826, 12.213], [6.205, 6.736, 12.234], [1.524, 3.363, 12.649], [1.46, 8.263, 12.645], [6.443, 3.374, 12.646], [6.408, 8.282, 12.669], [3.064, 3.537, 13.099], [3.036, 8.402, 12.943], [7.962, 3.741, 13.053], [7.913, 8.522, 13.203], [0.619, 3.734, 13.929], [0.591, 8.752, 13.92], [5.524, 3.6, 13.952], [5.44, 8.677, 13.901], [3.989, 3.828, 14.394], [3.874, 8.84, 14.239], [8.885, 4.033, 14.35], [8.861, 8.892, 14.468], [3.503, 0.569, 14.601], [3.842, 5.392, 14.763], [8.521, 0.59, 14.996], [8.78, 5.554, 14.869], [3.607, 2.899, 15.677], [3.489, 7.894, 15.488], [8.43, 3.127, 15.585], [8.686, 7.926, 15.744], [3.351, 1.329, 16.022], [4.015, 6.45, 15.963], [8.248, 1.657, 16.19], [8.962, 6.415, 16.229], [1.889, 1.067, 16.64], [3.17, 5.936, 17.212], [6.754, 1.611, 16.795], [7.866, 6.024, 17.362], [4.414, 0.663, 17.045], [5.556, 6.574, 16.439], [9.282, 1.489, 17.408], [10.408, 6.128, 16.889], [0.836, 0.665, 17.812], [1.77, 5.811, 17.988], [5.778, 0.905, 17.884], [6.321, 6.233, 17.833], [1.693, 4.208, 18.468], [0.474, 8.875, 17.905], [5.683, 4.828, 18.432], [6.607, 9.312, 18.319], [11.924, 7.103, 19.915], [5.799, 7.776, 19.489], [3.653, 9.36, 20.059], [9.718, 8.591, 19.846], [7.548, 10.196, 20.025], [5.212, 11.642, 19.898], [2.973, 13.067, 19.932], [11.235, 10.908, 19.977], [9.011, 12.4, 20.09], [6.785, 13.806, 19.976], [4.378, 5.64, 20.04], [10.278, 14.694, 20.039], [8.095, 6.431, 20.064], [2.556, 5.257, 22.004], [6.298, 6.041, 22.014], [4.066, 7.509, 21.978], [10.084, 6.794, 22.014], [7.822, 8.278, 21.961], [5.578, 9.731, 21.974], [3.328, 11.289, 21.984], [11.585, 9.014, 22.027], [9.322, 10.507, 22.017], [7.046, 12.042, 22.028], [4.809, 13.535, 21.997], [10.862, 12.789, 22.045], [8.565, 14.314, 22.046], [11.971, 7.152, 24.023], [5.944, 7.905, 24.023], [3.684, 9.412, 24.023], [9.711, 8.658, 24.023], [7.451, 10.165, 24.023], [5.19, 11.672, 24.023], [2.93, 13.179, 24.023], [11.218, 10.918, 24.023], [8.957, 12.425, 24.023], [6.697, 13.932, 24.023], [4.437, 5.645, 24.023], [10.464, 14.685, 24.023], [8.204, 6.398, 24.023], [2.554, 5.268, 25.986], [6.32, 6.022, 25.986], [4.06, 7.528, 25.986], [10.087, 6.775, 25.986], [7.827, 8.282, 25.986], [5.567, 9.788, 25.986], [3.307, 11.295, 25.986], [11.594, 9.035, 25.986], [9.334, 10.542, 25.986], [7.074, 12.048, 25.986], [4.814, 13.555, 25.986], [10.841, 12.802, 25.986], [8.581, 14.309, 25.986]]}, "notes_on_the_results": {"warnings": ["The film lies on a reconstruction that, when bare, is 0.99 J/m² above the other. The work to part assumes that the face has time to rebuild as it's bared, and would be 1.49 J/m² if it hadn't. A film that is laid cold may stay on the lower reconstruction, where it takes 0.28 J/m² to part.", "The face's reconstructions come from short searches, so the film or the bare face may prefer yet another."], "why_null": "work_to_part_by_PET_MAD_J_per_m2 and given_back_as_sides_relax_J_per_m2 weren't calculated for the slabs that give the work to part."}, "run_times": ["search of a film's placings with PET-MAD (148 atoms): 159 s on 16 vCPUs (Intel Xeon).", "r²SCAN+rVV10 relaxation of a slab, 7 runs (52 to 148 atoms): 50 to 1,983 s each on 16 vCPUs (AMD EPYC).", "r²SCAN+rVV10 single point of a bare slab, 2 runs (96 atoms): 36 to 44 s each on 16 vCPUs (AMD EPYC).", "r²SCAN+rVV10 single point of a bare film in the DFT code, 2 runs (52 atoms): 90 to 92 s each on 16 vCPUs (AMD EPYC, Intel Xeon).", "r²SCAN+rVV10 single point of a joined cell, 2 runs (148 atoms): 144 to 159 s each on 16 vCPUs (AMD EPYC, Intel Xeon).", "r²SCAN+rVV10 single point of a crystal (12 atoms): 11 s on 16 vCPUs (Intel Xeon).", "HSE06 single point of a crystal (12 atoms): 13 s on 16 vCPUs (AMD EPYC).", "search of a film's placings with PET-MAD (148 atoms): 168 s on 16 vCPUs (Intel Xeon).", "r²SCAN+rVV10 relaxation of a joined cell (148 atoms): 610 s on 16 vCPUs (AMD EPYC).", "r²SCAN+rVV10 relaxation of a bare slab, 2 runs (96 atoms): 158 to 436 s each on 16 vCPUs (Intel Xeon).", "r²SCAN+rVV10 relaxation of a bare film in the DFT code, 2 runs (52 atoms): 167 to 342 s each on 16 vCPUs (AMD EPYC)."]}